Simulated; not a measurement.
{"formula": "TlScTe2", "space_group": "R-3m", "property": "band gap under pressure", "method": {"name": "r²SCAN+rVV10, from cells of slightly less and more volume with the shape and atoms relaxed, at 0 K", "program": "dft", "known_error": "In our tests of r²SCAN on nine mostly stiff crystals without moments, the gap's dE/d ln V was on average 1.0 eV from the measured one and its dE/dP 7 meV per GPa, though a soft crystal's error per GPa can be many times that."}, "notes": ["The remaining notes are on the crystal's structure and ground state.", "With spin–orbit coupling a gap in r²SCAN+rVV10 is usually too narrow, so it needn't be nearer the real one than the gap without."], "caution": "Some of these results are doubtful; see the notes after them.", "structure": {"cell": {"a": 4.226, "c": 24.138}, "sites": [["Tl", "3a", 0, 0, 0], ["Sc", "3b", 0, 0, 0.5], ["Te", "6c", 0, 0, 0.2349]], "relaxed_in": "r²SCAN+rVV10", "starting_structure": "a calculated one from the Materials Project"}, "values": {"gap_slope_with_pressure_meV_per_GPa": -128, "gap_slope_with_log_volume_eV": 4.99, "least_direct_gap_slope_with_log_volume_eV": 3.48, "hydrostatic_bulk_modulus_GPa": 39.0}, "ground_state": {"method": "r²SCAN+rVV10", "program": "dft", "energy_above_hull_meV_per_atom": 0, "band_gap_eV": 0.16, "band_gap_with_spin_orbit_eV": 0.0, "magnetic_order": "none"}, "notes_on_the_results": {"notes": ["With 1% less and more volume (steps of 0.01 in ln V), and the shape and atoms relaxed, the pressure changes by +0.40 and −0.38 GPa, which is a bulk modulus of 39.0 GPa. Each 1% of volume changes a by 0.34% and c by 0.32%.", "The r²SCAN+rVV10 gap changes by −51 meV when squeezed and by +49 meV when stretched, so dE/d ln V is 4.99 eV and dE/dP is −128.2 meV per GPa.", "The least direct gap changes by −35 meV when squeezed and by +34 meV when stretched, so its dE/d ln V is 3.48 eV and its dE/dP is −89.3 meV per GPa.", "Spin–orbit coupling closes the gap in r²SCAN+rVV10, so these values, which leave it out, may be far off.", "The remaining notes are on the crystal's structure and ground state.", "In r²SCAN+rVV10, a gap as narrow as this crystal's is often half the real one, or less."]}, "run_times": {"this_property": ["r²SCAN+rVV10 relaxation in a fixed cell, 5 runs (4 atoms, 392 k-points): from 8 s (1 step) to 26 s (3 steps) on 4 vCPUs (AMD EPYC), summing to 85 s.", "r²SCAN+rVV10 single point with band energies, 3 runs (4 atoms, 242 k-points, bands at 150 k-points): 12 to 14 s each on 4 vCPUs (AMD EPYC), summing to 39 s.", "Together these used 8.3 vCPU-minutes."]}}